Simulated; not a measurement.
{"formula": "YbMgPd", "space_group": "Pnma", "property": "plasma frequency and Fermi velocity", "method": {"name": "r²SCAN", "program": "The DFT code and BoltzTraP2 26.3.1", "known_error": "In our tests on 28 metals, its plasma frequencies missed the measured ones by 13% in the median and were mostly too high, most of all in the magnets Fe and FeSn, at 1.7 and 2.6 times the measured."}, "notes": ["BoltzTraP2 interpolated the bands from 924 irreducible k-points. The sums over the Fermi surface are at 300 K, without spin–orbit coupling. The plasma frequency is Drude's, unscreened. All electrons are taken to have one mean free path λ, which isn't calculated. Correlations that make electrons heavier are left out.", "The remaining notes are on the crystal's structure and ground state.", "r²SCAN binds trivalent Yb too weakly, by about 0.6 eV for each Yb atom beyond its usual error, and divalent YbCl₂ by 0.4, in our tests against measurement. It also puts Yb's filled 4f levels too high, which narrows the gap of a compound of divalent Yb or closes it."], "caution": "The crystal's structure or ground state is in some doubt; see the notes after the results.", "structure": {"cell": {"a": 7.201, "b": 4.221, "c": 8.493}, "sites": [["Yb", "4c", 0.0344, 0.25, 0.1752], ["Mg", "4c", 0.1379, 0.25, 0.5597], ["Pd", "4c", 0.2613, 0.25, 0.8717]], "relaxed_in": "r²SCAN", "starting_structure": "a measured one from the Crystallography Open Database"}, "values": {"plasma_frequency_eV": 3.46, "rms_fermi_velocity_1e5_m_per_s": 3.79, "resistivity_times_mean_free_path_1e-16_ohm_m2": 16.8, "lowest_plasma_frequency_eV": 2.99, "highest_plasma_frequency_eV": 3.79, "resistivity_times_mean_free_path_along_best_axis_1e-16_ohm_m2": 13.8, "resistivity_times_mean_free_path_along_worst_axis_1e-16_ohm_m2": 21.6}, "ground_state": {"method": "r²SCAN", "program": "dft", "energy_above_hull_meV_per_atom": 0, "magnetic_order": "none"}, "notes_on_the_results": {"notes": ["The plasma frequency is 3.79 eV along b, 3.54 along a and 2.99 along c, with a root mean square of 3.46. On their own k-mesh, these sums have 0.69 states per eV and atom at the Fermi level.", "The resistivity times λ is 13.8 × 10⁻¹⁶ Ω m² along b, 16.8 along a and 21.6 along c, with a harmonic mean of 16.8.", "The remaining notes are on the crystal's structure and ground state.", "Learned potentials relaxed some other structures of this formula and put them higher, and DFT didn't calculate them, so one may still be lower.", "Spin–orbit coupling takes the ground state's density of states at the Fermi level from 0.72 to 1.73 per eV per atom. So large a change may come from a sharp peak, and is then unreliable."]}, "run_times": {"this_property": ["r²SCAN single point with band energies, 8 runs (12 atoms, 168 k-points): from 19 s (bands at 60 k-points) to 74 s (bands at 462 k-points) on 16 vCPUs (AMD EPYC), summing to 5.8 min.", "BoltzTraP2, band interpolation and Boltzmann transport, 4 runs (12 atoms, 34 bands): from 11 s (360 irreducible k-points) to 18 s (924 irreducible k-points) on 4 vCPUs (AMD EPYC), summing to 56 s.", "Together these used 96 vCPU-minutes."]}}